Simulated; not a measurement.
{"formula": "Sr2Pt3AuAs4", "space_group": "P-4m2", "property": "vacancy", "of": {"defect": "Sr vacancy", "charge": 0}, "method": {"name": "r²SCAN supercell, relaxed in a fixed cell", "program": "dft", "known_error": "In 25 pure metals the vacancy's energy was 0.3 eV from the measured one on average and up to 1.1 eV off; no alloy or metallic compound was checked, and of magnetic compounds only two oxides, whose O vacancies were 0.3 and 0.9 eV too high."}, "notes": ["The values leave out spin–orbit coupling."], "structure": {"cell": {"a": 4.495, "c": 10.112}, "sites": [["Sr", "2g", 0, 0.5, 0.2512], ["Pt", "1a", 0, 0, 0], ["Pt", "2g", 0, 0.5, 0.6148], ["Au", "1b", 0.5, 0.5, 0], ["As", "1c", 0.5, 0.5, 0.5], ["As", "1d", 0, 0, 0.5], ["As", "2g", 0, 0.5, 0.8605]], "relaxed_in": "r²SCAN", "starting_structure": "a calculated one from the Alexandria database"}, "values": {"formation_energy_with_its_atom_put_in_its_element_eV": null, "element_as": null, "change_of_net_moment_muB": null}, "ground_state": {"method": "r²SCAN", "program": "dft", "energy_above_hull_meV_per_atom": 107, "magnetic_order": "none"}, "notes_on_the_results": {"notes": ["Its energy isn't settled. Of the 27 atoms over 5.6 Å away, it moves 1 by more than the 0.5 Å that is allowed. The largest such move is Pt's 0.67 Å, so the supercell may be too small for it, or the crystal unstable. The crystal itself has a lower form, into which the defect lets it relax. With the atom put back, the supercell of 50 atoms relaxes to 9 meV per atom under the crystal, or 0.44 eV in all. There Pt has moved furthest, by 0.72 Å, and to within 0.1 Å the space group is P1. In a metal, so small a gain may come from the sampling of k-points. In a supercell of 50 atoms that repeats every 10.1 Å, the calculation gave 3.98 eV for the vacancy, against fcc Sr (space group Fm-3m, ferromagnetic in r²SCAN, unlike the real metal; the moments lower that metal by about 8 meV per Sr atom). The vacancy is set against the supercell relaxed without it, which lies 0.44 eV under the undistorted crystal. A lone vacancy's energy in this crystal may be very different, so nothing here counts as a value. A learned potential (PET-OMat) gave DFT its first guess."]}, "run_times": {"this_property": ["The learned potential PET-OMat, relaxations of a supercell with a vacancy (49 atoms, 1 defect position): 56 s on 16 vCPUs (Intel Xeon).", "r²SCAN relaxation in a fixed cell, 4 runs (3×3×3 k-mesh): from 2.1 min (49 atoms, 7 steps) to 3.8 min (49 atoms, 10 steps) on 16 vCPUs (Intel Xeon), summing to 11 min.", "r²SCAN single point, 9 runs: from 53 s (49 atoms, 3×3×3 k-mesh) to 8.4 min (49 atoms, 128 k-points) on 16 vCPUs (Intel Xeon), summing to 30 min.", "r²SCAN single point, 2 runs (10 atoms): 18 s (135 k-points) and 51 s (640 k-points) on 4 vCPUs (Intel Xeon).", "Together these used 11 vCPU-hours.", "Its runs, timed or not, include those on the perfect crystal, but not any shared ones behind its element's energy."]}}